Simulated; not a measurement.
{"formula": "Cr2ZnN", "space_group": "R3m", "property": "magnetic ground state among collinear orders", "method": {"name": "r²SCAN", "program": "dft", "known_error": "On metals of V to Ni other than oxides and halides in our tests, it told rightly whether a magnet has a net moment or is an antiferromagnet in 82 of 96, made strong magnets' net moments 14% too large on average, and gave moments to 13 of 22 that have no magnetic order. Its competing phases and elements may have used any of our builds. Put on one zero, their energies agreed within 0.13 meV per atom in nine of ten, but about one magnetic run in fifty ended in another state."}, "notes": ["The moments are spins alone, and a site's is that within a sphere whose radius is about 0.4 of its atom's shortest bond.", "A label such as Cr1 counts that element's sites, in the structure's order.", "Plain r²SCAN's moments in the antiferromagnetic metals that we tested were about right where the measured ones are large, but 1 to 2 μB too high where those are about 2 μB or less. Plain r²SCAN also gives moments, small or large, to many metals that have no magnetic order.", "r²SCAN puts the magnetic metals Cr, Fe and Co too low in energy beside many of their compounds, so this crystal's energy above the hull may be too high."], "caution": "Some of these results are doubtful; see the notes after them.", "values": {"magnetic_order": "antiferromagnetic", "kind_of_order_is_decided_in_this_method": true, "net_moment_μB_per_formula_unit": 0.0, "site_moments_μB": {"Cr1": [2.17, -2.17], "Cr2": [2.16, -2.16]}, "list_of_orders": [{"order": "the ground state's order (spins opposed in 2/3 of the Cr1–Cr1 pairs at 2.81 Å, 1/3 of the Cr1–Cr2 pairs at 2.88 Å, 2/3 at 4.02 Å and none at 4.38 Å)", "energy_meV_per_magnetic_atom": -289}, {"order": "spins opposed in 2/3 of the Cr1–Cr1 pairs at 2.81 Å, 1/3 of the Cr1–Cr2 pairs at 2.88 Å, all at 4.02 Å and none at 4.38 Å", "energy_meV_per_magnetic_atom": -270}, {"order": "spins opposed in 2/3 of the Cr1–Cr1 pairs at 2.81 Å, 2/3 of the Cr1–Cr2 pairs at 2.88 Å, none at 4.02 Å and none at 4.38 Å", "energy_meV_per_magnetic_atom": -248}, {"order": "parallel spins", "energy_meV_per_magnetic_atom": 0}]}, "structure": {"cell": {"a": 2.799, "c": 20.33}, "sites": [["Cr", "3a", 0, 0, 0], ["Cr", "3a", 0, 0, 0.216], ["Zn", "3a", 0, 0, 0.4405], ["N", "3a", 0, 0, 0.6081]], "relaxed_in": "r²SCAN", "starting_structure": "a calculated one from the Alexandria database"}, "ground_state": {"method": "r²SCAN", "program": "dft", "energy_above_hull_meV_per_atom": 126}, "notes_on_the_results": {"notes": ["By their coarse meshes of k-points, the list's energies can be several meV off.", "Spins are opposed in 2/3 of the Cr1–Cr1 pairs at 2.80 Å and in 2/3 of the Cr2–Cr2 pairs at 2.80 Å. The spins form (110) layers 1.4 Å apart, two up and two down. The pairs that N bridges at over 140° are Cr–N–Cr at 4.02 Å (180°), 2/3 opposed.", "This is the lowest state found from 23 collinear starts. The list's distances and energies, per Cr, are from rougher runs with fewer k-points, on one structure close to the final one. With the two compared states relaxed and with the full k-points, this state lies 178 meV per Cr below the state that parallel spins led to. Some spins of a parallel start turned over by themselves, so there is no relaxed parallel state to compare with. The list leaves out further states, from −187 up.", "By our own fit to the orders' energies, the couplings compete. So a non-collinear order, which this search leaves out, may be lower.", "In its magnetic order, a distortion strains the crystal by up to 0.9% and shifts atoms by up to 0.06 Å, which is averaged out in the structure that is given. Before that averaging, Cr2 has 3 N (1 at 1.99, 1 at 2.00 and 1 at 2.05 Å); Cr1 has 3 N (1 at 1.99, 1 at 2.00 and 1 at 2.03 Å)."]}}